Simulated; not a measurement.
{"formula": "RbSrTiF6", "space_group": "Imma", "property": "magnetic ground state among collinear orders", "method": {"name": "r²SCAN+U (U = 1.4 eV on Ti)", "program": "dft", "known_error": "On oxides and halides with a U in our tests, it told rightly whether a magnet has a net moment or is an antiferromagnet in 158 of 184, missed measured ordered moments by 0.3 μB on average, and gave an order to 10 of 11 that really have none. Its competing phases and elements may have used any of our builds. Put on one zero, their energies agreed within 0.13 meV per atom in nine of ten, but about one magnetic run in fifty ended in another state."}, "notes": ["The moments are spins alone, and a site's is that within a sphere whose radius is about 0.4 of its atom's shortest bond.", "In our tests on five chlorides and bromides, the gap in r²SCAN with a U was up to 1.5 eV too narrow. We have tested no fluoride, whose gap may be several eV too narrow.", "A U can give moments to a compound with one d electron that really has none, as it does the metal SrVO₃, and VO₂, whose ions really pair."], "caution": "Some of these results are doubtful; see the notes after them.", "values": {"magnetic_order": "ferromagnetic", "kind_of_order_is_decided_in_this_method": false, "net_moment_μB_per_formula_unit": 1.0, "magnetisation_T": 0.076, "site_moments_μB": {"Ti": 0.71}, "list_of_orders": [{"order": "spins opposed in none of the Ti–Ti pairs at 3.76 Å and all at 6.50 Å", "energy_meV_per_magnetic_atom": 0.0}, {"order": "spins opposed in none of the Ti–Ti pairs at 3.76 Å and half at 6.50 Å", "energy_meV_per_magnetic_atom": 0.0}, {"order": "parallel spins", "energy_meV_per_magnetic_atom": 0}, {"order": "spins opposed in half of the Ti–Ti pairs at 3.76 Å and half at 6.50 Å", "energy_meV_per_magnetic_atom": 0.8}, {"order": "spins opposed in all of the Ti–Ti pairs at 3.76 Å and all at 6.50 Å", "energy_meV_per_magnetic_atom": 1.6}]}, "structure": {"cell": {"a": 7.525, "b": 7.932, "c": 10.287}, "sites": [["Rb", "4e", 0, 0.25, 0.5962], ["Sr", "4a", 0, 0, 0], ["Ti", "4c", 0.25, 0.25, 0.25], ["F", "4e", 0, 0.25, 0.1743], ["F", "4e", 0, 0.25, 0.8754], ["F", "16j", 0.215, 0.073, 0.3783]], "relaxed_in": "r²SCAN+U (U = 1.4 eV on Ti)", "starting_structure": "a calculated one from the Alexandria database"}, "ground_state": {"method": "r²SCAN+U", "program": "dft", "energy_above_hull_meV_per_atom": 47}, "notes_on_the_results": {"notes": ["By their coarse meshes of k-points, the list's energies can be several meV off.", "The magnetic order is undecided, since the lowest states are too close to rank with confidence. One of them has opposed spins and no net moment, and the values are for another.", "This is the lowest state found from nine collinear starts. The list's distances and energies, per Ti, are from rougher runs with fewer k-points, on the structure relaxed from parallel spins. With the full k-points, and relaxed only where that promised a gain, the best other state lies within 0.1 meV per Ti of it. In the rougher runs, an opposed order at +1.6 meV per Ti has a gap in r²SCAN+U that is 0.12 eV wider than parallel spins'. The list leaves out further states, from +1.6 up.", "The electrons with a U may settle in several states, and this is the lowest that a search found in this cell."]}}